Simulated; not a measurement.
{"formula": "HfTi5Mn4", "space_group": "P4/mmm", "property": "orbital make-up of the electronic states", "method": {"name": "r²SCAN, with Löwdin's projections of the states", "program": "our DFT code", "known_error": "In our tests on 61 crystals, our DFT code and VASP agreed within 0.05 eV on a centre and 1 point on a share nine times in ten, but another choice of orbitals often changes a share by 10 to 60% of itself, and typically moves a centre by 0.1 eV, or by 0.3 for an early metal's d and 0.7 for a metal's p."}, "notes": ["Our DFT code projects the states on free atoms' orbitals, made orthogonal by Löwdin's method, and our own script averages over energy, so counts and shares are approximate.", "A shell's centre is the mean energy of the middle 80% of its filled states, over all its element's atoms, and its marks are the means around their 10% and 90% points. Its count includes its share of the bonds, so a formally empty shell has one too.", "Energies are from the Fermi level, and states are counted down to −12 eV, or −17 for Hf 5d and Ti 3d. A shell may have gaps between its marks, so its centre is a mean and needn't be a level. Weight in a distant band can pull a mark far out, and the centre too.", "Densities of states are of both spins, and are converged to about 5%, except beside narrow peaks and in dips. Those at the Fermi level are averaged over about 0.1 eV, so beside a steep edge they take in its tail.", "The rest of the states lies in shells that aren't named, such as most elements' outer s, or in no orbital, as between the atoms. Most metals' empty p shells aren't projected on, so their neighbours' counts and shares take in part of that weight.", "These states are calculated without spin–orbit coupling, which would split Hf 5d.", "The remaining notes are on the crystal's structure and ground state.", "r²SCAN can give a metal moments that are too large, or that the real one lacks, and can choose the wrong order."], "caution": "The crystal's structure or ground state is in some doubt; see the notes after the results.", "values": {"filled_shells": {"Hf 5d": {"electrons_per_atom": 3.3, "centre_eV": -1.41, "lower_mark_eV": -3.2, "upper_mark_eV": -0.2}, "Ti 3d": {"electrons_per_atom": 2.9, "centre_eV": -1.67, "lower_mark_eV": -3.2, "upper_mark_eV": -0.3}, "Mn 3d": {"electrons_per_atom": 5.9, "centre_eV": -1.85, "lower_mark_eV": -3.1, "upper_mark_eV": -0.5}}, "states_at_the_fermi_level_per_eV_per_atom": 1.04, "mean_states_per_eV_per_atom_in_ranges_from_the_fermi_level": {"−1.5 to 0 eV": 1.29, "−0.3 to 0 eV": 1.16, "0 to 0.3 eV": 0.95, "0 to 1.5 eV": 0.84}, "shares_at_the_fermi_level_percent": {"Ti 3d": 37, "Mn 3d": 35, "Hf 5d": 14, "the rest": 14}, "states_at_the_fermi_level_per_eV_per_atom_of_its_element": {"Hf 5d": 1.41, "Ti 3d": 0.77, "Mn 3d": 0.91}}, "structure": {"cell": {"a": 3.041, "c": 16.152}, "sites": [["Hf", "1a", 0, 0, 0], ["Ti", "1d", 0.5, 0.5, 0.5], ["Ti", "2h", 0.5, 0.5, 0.1314], ["Ti", "2h", 0.5, 0.5, 0.3098], ["Mn", "2g", 0, 0, 0.2191], ["Mn", "2g", 0, 0, 0.4069]], "relaxed_in": "r²SCAN", "starting_structure": "a calculated one from the Alexandria database"}, "ground_state": {"method": "r²SCAN", "program": "our DFT code", "energy_above_hull_meV_per_atom": 44, "magnetic_order": "ferrimagnetic", "kind_of_order_is_decided_in_this_method": false}, "notes_on_the_results": {"notes": ["Within 1.5 eV of the Fermi level the density of states, per eV and atom and averaged over about 0.1 eV, is highest (1.46) at −0.90 eV. Within 1.5 eV of the Fermi level it is lowest (0.74) at +1.25 eV.", "The remaining notes are on the crystal's structure and ground state.", "The magnetic order is undecided, since the lowest states are too close to rank with confidence."]}, "run_times": {"this_property": ["Our DFT code, r²SCAN single point with density of states (10 atoms, 432 k-points, 1,936-point k-mesh for the density of states, spin-polarised): 43 s on 16 vCPUs (AMD EPYC)."]}}